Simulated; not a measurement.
{"formula": "Sr3Pd", "space_group": "Cmcm", "property": "Bader charges", "method": {"name": "r²SCAN+rVV10, with Bader's analysis of the density", "program": "our DFT code", "known_error": "In our tests on over 100 crystals, our DFT code's and VASP's mean charges of an element differed by 0.01 e in the median, and by about 0.3 e at most, in perchlorates, where our DFT code's match a calculation with all the electrons."}, "notes": ["A Bader charge is not an oxidation state: in a salt it's usually smaller, and in an alloy it also counts how the atoms share the space.", "Our own script averages the atoms' charges, and gives any maximum of the density on a bond between two like atoms of a non-metal or metalloid to those atoms.", "Electrons between the atoms, as in an electride, count as an atom's unless the density has a maximum there."], "structure": {"cell": {"a": 4.27, "b": 14.028, "c": 10.342}, "sites": [["Sr", "4c", 0, 0.0866, 0.25], ["Sr", "8f", 0, 0.3524, 0.071], ["Pd", "4c", 0, 0.7442, 0.25]], "relaxed_in": "r²SCAN+rVV10", "starting_structure": "a calculated one from the Open Quantum Materials Database"}, "values": {"mean_charges_e": {"Sr": 0.8, "Pd": -2.4}, "mean_basin_volumes_Å3": {"Sr": 34.3, "Pd": 52.0}}, "ground_state": {"method": "r²SCAN+rVV10", "program": "our DFT code", "energy_above_hull_meV_per_atom": 14, "magnetic_order": "none"}, "run_times": {"this_property": ["Our DFT code, r²SCAN+rVV10 single point with Bader charges (8 atoms, 288 k-points): 13 s on 16 vCPUs (AMD EPYC)."]}}